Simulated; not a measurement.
{"formula": "Ba6Te3SeS2", "space_group": "C2/m", "property": "effective masses", "method": {"name": "r²SCAN+rVV10 without spin–orbit coupling or phonons, as the bare bands' conductivity masses, averaged over each edge's carriers at 300 K", "program": "The DFT code and BoltzTraP2 26.3.1", "known_error": "In our tests against HSE06 with spin–orbit coupling, r²SCAN's mean masses were 8% off for the electrons of 12 semiconductors and 13% off for the holes of nine, which were mostly too light."}, "notes": ["A carrier's mass is the harmonic mean over directions.", "The distance to the next band is the least at one k-point, among the states within 0.1 eV of the edge.", "Spin–orbit coupling on its heavy atoms can change the masses markedly.", "Spin–orbit coupling splits a degenerate valence top, and can make the holes' density-of-states mass lighter.", "Coordinates of k are in the reciprocal axes of the conventional cell.", "The remaining notes are on the crystal's structure and ground state.", "The gap in r²SCAN+rVV10 is typically 20 to 30% too narrow, by our tests.", "With spin–orbit coupling a gap in r²SCAN+rVV10 is usually too narrow, so it needn't be nearer the real one than the gap without."], "structure": {"cell": {"a": 8.233, "b": 14.259, "c": 8.277, "beta": 109.37}, "sites": [["Ba", "4i", 0.2376, 0, 0.729], ["Ba", "8j", 0.246, 0.3306, 0.73], ["Te", "2a", 0, 0, 0], ["Te", "4g", 0, 0.3351, 0], ["Se", "2d", 0, 0.5, 0.5], ["S", "4h", 0, 0.167, 0.5]], "relaxed_in": "r²SCAN+rVV10", "starting_structure": "a calculated one from the Alexandria database"}, "values": {"electron_mass_mₑ": 0.41, "electron_masses_by_direction_mₑ": {"at 4° from the normal to the ab plane": 0.43, "across that direction": 0.41}, "electron_density_of_states_mass_mₑ": 1.0, "effective_density_of_conduction_states_at_300_K_per_cm3": 2.6e+19, "conduction_bottom_at": "zone-boundary point k = (0.5, 0.5, −0.5)", "distance_to_the_next_conduction_band_eV": 0.37, "hole_mass_mₑ": 0.8, "hole_masses_by_direction_mₑ": {"along b": 0.7, "along a": 0.71, "normal to the ab plane": 1.1}, "hole_density_of_states_mass_mₑ": 1.4, "effective_density_of_valence_states_at_300_K_per_cm3": 4.1e+19, "valence_top_at": "Γ", "distance_to_the_next_valence_band_eV": 0.0}, "ground_state": {"method": "r²SCAN+rVV10", "program": "dft", "energy_above_hull_meV_per_atom": 26, "magnetic_order": "none"}, "notes_on_the_results": {"notes": ["Two bands meet at the valence top."]}, "run_times": {"this_property": ["r²SCAN+rVV10 single point with band energies, 6 runs (12 atoms, 3×3×3 k-mesh): from 8 s (bands at 39 k-points) to 37 s (bands at 320 k-points) on 16 vCPUs (AMD EPYC), summing to 2.5 min.", "BoltzTraP2, band interpolation and Boltzmann transport (12 atoms, 6 bands, 786 irreducible k-points): 37 s on 4 vCPUs (AMD EPYC).", "Together these used 42 vCPU-minutes."]}}